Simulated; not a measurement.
{"formula": "CaLaRh2N2", "space_group": "P-4m2", "property": "surface energy and work function", "of": {"face": "(1 0 0)", "termination": "half a plane of CaLaN, with Rh2N at 1.89 Å beneath it as cut"}, "method": {"name": "r²SCAN on a slab", "program": "dft", "known_error": "In our r²SCAN tests, work functions were 0.2 eV too low on average and up to 0.7 (37 faces of 16 crystals), and five elements' mean surface energies within 21% of measurement; compounds' are untested."}, "notes": ["The surface stress is rough: in our test on one face of a metal, it went from 0.8 to 1.9 N/m with the mesh and the thickness.", "The cut leaves half of one plane on each side, and a face that ends in a whole plane can have very different values.", "The cut breaks 14.7 Ca–Rh (3.19 Å), 14.7 La–Rh (3.26 Å), 3.7 Ca–La (3.60 Å), 3.7 Ca–N (2.57 Å), 3.7 La–La (3.78 Å), 3.7 La–N (2.65 Å) and 3.7 Rh–N (1.89 Å) bonds per nm², for the two new faces together.", "The slab is bare and stoichiometric. A learned potential (PET-OMat) chose its cut and starting positions, from which r²SCAN relaxed it. A reconstruction may have been missed, and no other thickness was tried."], "values": {"surface_energy_J_per_m2": 1.57, "work_function_eV": 2.16, "tensile_surface_stress_averaged_over_directions_N_per_m": 1.0, "outer_atoms_move_out_from_slab_middle_A": {"Ca": -0.31, "La": -0.14, "N": 0.06}}, "structure": {"cell": {"a": 3.778, "c": 7.202}, "sites": [["Ca", "1a", 0, 0, 0], ["La", "1d", 0, 0, 0.5], ["Rh", "2f", 0.5, 0.5, 0.2413], ["N", "2g", 0, 0.5, 0.2411]], "relaxed_in": "r²SCAN", "starting_structure": "a calculated one from the Open Quantum Materials Database", "slab": {"atoms": 48, "thickness_A": 15.1, "surface_cell": {"a": 3.78, "b": 14.4, "gamma": 90.0}}}, "ground_state": {"method": "r²SCAN", "program": "dft", "energy_above_hull_meV_per_atom": 0, "magnetic_order": "none"}, "notes_on_the_results": {"notes": ["Another cut of this face gives 1.74 J/m², as the mean of its two sides."]}, "run_times": {"this_property": ["The learned potential PET-OMat, first guess at the structure, which DFT may not use (6 atoms): 12 s on 4 vCPUs (AMD EPYC).", "The learned potential PET-OMat, screening and relaxations of candidate slabs, 3 runs (at most 112 atoms): from 68 s (1 face) to 3.4 min (12 faces) on 16 vCPUs (Intel Xeon), summing to 5.7 min.", "r²SCAN relaxation in a fixed cell, 5 runs (cell with vacuum): from 24 s (24 atoms, 49 k-points, 4 steps) to 2.6 min (48 atoms, 30 k-points, 7 steps) on 16 vCPUs (Intel Xeon), summing to 8.2 min.", "r²SCAN single point, 7 runs: from 22 s (12 atoms, 1,089 k-points) to 81 s (30 atoms, 105 k-points, cell with vacuum) on 16 vCPUs, summing to 5.9 min.", "r²SCAN single point, 2 runs (6 atoms): 88 s (2,160 k-points) and 2.0 min (2,100 k-points) on 4 vCPUs (Intel Xeon).", "Together these used 5.5 vCPU-hours.", "These runs were for 5 cuts of its faces together."]}}